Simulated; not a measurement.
{"molecule": "MoO2ClI", "what": "How chloroiododioxomolybdenum ionises, takes up an electron and breaks into ions, in the gas", "formula": "ClIMoO2", "about": "Each species is calculated as one molecule in vacuum, in its lowest form found. Molecules are chosen to fill series, and some have never been made.", "series": ["The ions of MoO2ClX, in the gas", "The ions of MoOₙClI, in the gas", "Ions by the loss of O from MoO2ClX, in the gas", "Ions by the loss of Cl from MoO2ClX, in the gas", "Ions by the loss of Cl from MoOₙClI, in the gas", "Ions by the loss of X from MoO2ClX, in the gas", "Ions by the loss of I from MoOₙClI, in the gas"], "method": {"program": "PySCF 2.15.1, with density fitting. Our own code converges most of its orbitals, by direct minimisation, moves the atoms, and does some of its sums in a faster order.", "structures": "Relaxed in ωB97X-D3(BJ) and def2-TZVP (def2-SVP on C and H past 12 atoms), with core potentials beyond Kr, and with diffuse s and p functions for an anion. Differences of its forces gave the harmonic vibrations. Hirshfeld's charges and spins rest on spherical, spin-restricted Hartree–Fock atoms in their ground configurations, with fractional fillings.", "search": "A neutral's shapes, conformers and spins were searched with the learned potential OrbMol-v2, and then with DFT. Each ion was relaxed in its likely spins, first in def2-SVP, from the neutral's structure, from forms that the potential proposed and, with up to 8 atoms, from stretched and bent ones. It's the lowest form that any start reached, even if its bonds changed. Other isomers weren't searched for, and may lie lower.", "energies": "Differences of single points on those structures, with all electrons and scalar relativity (X2C), in x2c-TZVPPall with diffuse s, p and d functions (on H, x2c-TZVPall with a diffuse s). Each electronic state is the lowest found in ωB97X-D3(BJ), and the other methods start from it. Open shells are unrestricted, and so is a singlet where that was found to lower it. The main method is ωB97M-V, whose VV10 term is added after convergence, and B2GP-PLYP is a double hybrid. Each species has the spin that is lowest in ωB97M-V, unless all three other functionals put another lower. PBE0, and r²SCAN more so, tend to spread a hole or an extra electron too widely, which makes such ions too stable. An anion counts only if it holds its electron, in ωB97M-V and at its own structure, since the energy of one that doesn't depends on the basis.", "CCSD(T)": "On BHandHLYP's determinant of the same state, in x2c-QZVPPall with diffuse s to f functions (on H, x2c-TZVPPall with diffuse s and p). The empty orbitals are cut to the natural ones with fillings over about 10⁻⁴, and MP2 adds the rest. The valence is correlated, with the outer core of groups 1 to 12 and the filled d shell of groups 13 and 14. It isn't extrapolated to a complete basis.", "shared_terms": "Every method's value includes the same spin–orbit shift, from two-component X2C with Boettger's screening, in a split-valence basis, with 30% exact and 70% non-collinear Slater exchange, whose spin part is scaled where a transition metal's spin would otherwise change. In tests that scaling itself lowered a state by up to 0.14 eV (2% of an ionisation energy), and which states had it isn't recorded. The shift can also miss much of a degenerate level's lowering, which matters most in small radicals of heavy metals. Adiabatic values and thresholds are for 0 K, with the same unscaled zero-point energies. Vertical ones have none. An affinity is positive where the anion lies below the neutral.", "neutrals_whose_search_was_refined_in_PBE0-D3(BJ)_in_dft": ["MoO2I", "MoO2Cl"]}, "checks_against_measurements": ["On 24 measured vertical ionisation energies of transition metals' compounds (d⁰ and d¹⁰ halides and oxides, metallocenes and two carbonyls), ωB97M-V is off by a mean of 0.22 eV (2.3%), which passes the limit of 5% that was set beforehand, as do its trends. It had no case like this one, so this counts as unchecked.", "On 23 measured adiabatic ionisation energies of transition metals' compounds (small oxides, carbonyls, Cp compounds and three monofluorides), ωB97M-V is off by a mean of 0.22 eV (2.9%), which passes the limit of 5% that was set beforehand, as do its trends. It had no case like this one, so this counts as unchecked.", "On 36 measured adiabatic electron affinities of transition metals' compounds (mostly oxides and carbonyls, with only two halides), ωB97M-V is off by a mean of 0.20 eV (9.8%), which passes the limit of 12% that was set beforehand, as do its trends. It had no case like this one, so this counts as unchecked.", "On 14 measured vertical detachment energies (two thirds of them of metal halides' closed-shell anions), ωB97M-V is off by a mean of 0.13 eV (2.7%), but that is too few to judge. It gave no value for 1 more. Its mean signed error is -2.0%, and its largest is 0.22 eV. Its differences between related molecules are 17% off, and 5 of the 5 that are clearly not zero have the right sign. The other methods' mean errors are PBE0-D3(BJ) 11.1% on 14, r²SCAN-D4 15.0% on 14, B2GP-PLYP-D3(BJ) 5.4% on 14, CCSD(T) 1.2% on 14.", "On 16 measured thresholds of dissociative ionisation (of halomethanes, three hydrides and three carbonyls), ωB97M-V is off by a mean of 0.25 eV (2.1%), which passes the limit of 3% that was set beforehand, as do its trends. It had no case like this one, so this counts as unchecked.", "Vertical affinities and the other thresholds have no check of their own."], "check_of_the_search": "120 of these molecules, of up to 25 atoms, were drawn at random and calculated again from other starts, with twice the search. Of 63 main-group ones, 59 kept their ionisation energies and adiabatic affinity within 0.05 eV (about 0.5% of an ionisation energy), and in 1 a value changed by over 0.2 eV or only one search found the ion. Of 57 with a transition metal, 54 kept their ionisation energies and adiabatic affinity within 0.05 eV (about 0.5% of an ionisation energy), and in none a value changed by over 0.2 eV or only one search found the ion.", "check_in_a_second_code": "Psi4 1.11 repeated ωB97M-V's single points for 56 small molecules drawn at random, from its own first guess and with no search for the electronic state. Of 99 adiabatic ionisation energies and affinities, 88 agree within 0.02 eV (about 0.2% of an ionisation energy, or 1% of an affinity), and 9 differ by over 0.1 eV. In 8 of those Psi4's total energies are the higher, as they would be if it stopped in a higher state. The median difference is 0.3 meV. ", "doubts": ["ωB97X-D3(BJ)'s bonds from iodine to heavy atoms are often 1 to 2% shorter than PBE0-D3(BJ)'s, and probably too short and stiff. We estimate that this lowers every method's vertical affinity and detachment energy by about 0.05 eV for each iodine, and by up to 0.3 eV (10 to 17%) in SnI4.", "Some of these results are doubtful; see the notes after them."], "ionisation": {"vertical_ionisation_energy": {"eV": {"ωB97M-V": 10.3, "PBE0-D3(BJ)": 10.34, "r²SCAN-D4": 10.29, "B2GP-PLYP-D3(BJ)": 10.25, "CCSD(T)": 10.29}, "agreement": "They agree on its sign, and span 0.09 eV (1% of ωB97M-V's).", "of_which_eV": {"spin–orbit": -0.3}}, "adiabatic_ionisation_energy": {"eV": {"ωB97M-V": 10.02, "PBE0-D3(BJ)": 10.1, "r²SCAN-D4": 10.11, "B2GP-PLYP-D3(BJ)": 10.03, "CCSD(T)": 10.04}, "agreement": "They agree on its sign, and span 0.09 eV (1% of ωB97M-V's).", "of_which_eV": {"zero-point": -0.01, "spin–orbit": -0.31}}, "the_ion's_relaxation_from_the_neutral's_structure_in_ωB97M-V_eV": -0.26, "the_orbital_that_is_emptied_in_ωB97M-V": {"percent_on": {"I 5p": 92, "O 2p": 6}, "rms_radius_Å": 1.6, "without_that_electron_it_is_a": "doublet"}}, "attachment": {"vertical_electron_affinity": {"eV": {"ωB97M-V": 2.34, "PBE0-D3(BJ)": 2.15, "r²SCAN-D4": 1.89, "B2GP-PLYP-D3(BJ)": 1.8, "CCSD(T)": 2.02}, "agreement": "They agree on its sign, and span 0.54 eV (23% of ωB97M-V's).", "of_which_eV": {"spin–orbit": -0.01}}, "adiabatic_electron_affinity": {"eV": {"ωB97M-V": 2.95, "PBE0-D3(BJ)": 2.73, "r²SCAN-D4": 2.54, "B2GP-PLYP-D3(BJ)": 2.48, "CCSD(T)": 2.7}, "agreement": "They agree on its sign, and span 0.47 eV (16% of ωB97M-V's).", "of_which_eV": {"zero-point": 0.03, "spin–orbit": -0.01}}, "anion's_vertical_detachment_energy": {"eV": {"ωB97M-V": 3.34, "PBE0-D3(BJ)": 3.1, "r²SCAN-D4": 2.81, "B2GP-PLYP-D3(BJ)": 2.7, "CCSD(T)": 2.96}, "agreement": "They agree on its sign, and span 0.64 eV (19% of ωB97M-V's).", "of_which_eV": {"spin–orbit": -0.02}}, "the_ion's_relaxation_from_the_neutral's_structure_in_ωB97M-V_eV": -0.58, "the_extra_electron's_orbital_in_the_relaxed_anion_in_ωB97M-V": {"percent_on": {"Mo 4d": 59, "O 2p": 16, "I 5p": 10, "Cl 3p": 8, "beyond the free atoms' filled and partly filled shells": 5}, "rms_radius_Å": 1.7, "without_that_electron_it_is_a": "singlet"}}, "breaking": {"a_threshold_is": "The least energy that an electron has to bring, for two parts at rest in their lowest forms. An ion can appear later than that, since no barrier or rate of breaking is calculated, and attachment happens only at the molecule's resonances, which aren't calculated either. A negative threshold means that the step gives out energy. To break a bond into neutrals or an ion pair, an electron usually has to excite the molecule first, which can take several eV more than the energy given. Only the breaks that are listed were calculated, and another, such as one within a ligand or the loss of H2 or HX, may need less.", "breaks": [{"parts": [{"species": "MoOClI", "name": "chloroiodooxomolybdenum", "spins": {"MoOClI": "triplet", "MoOClI⁺": "doublet", "MoOClI⁻": "doublet"}, "in_ωB97M-V_eV": {"adiabatic ionisation energy": 9.08, "adiabatic electron affinity": 2.35}}, {"species": "O", "name": "oxygen atom", "spins": {"O": "triplet", "O⁺": "quartet", "O⁻": "doublet"}, "in_ωB97M-V_eV": {"adiabatic ionisation energy": 13.79, "adiabatic electron affinity": 1.47}}], "thresholds": [{"bond dissociation energy at 0 K": "MoO2ClI → MoOClI + O", "eV": {"ωB97M-V": 5.7, "PBE0-D3(BJ)": 5.82, "r²SCAN-D4": 6.36, "B2GP-PLYP-D3(BJ)": 6.41, "CCSD(T)": 6.14}, "agreement": "They agree on its sign, and span 0.71 eV (12% of ωB97M-V's).", "of_which_eV": {"zero-point": -0.11, "spin–orbit": 0.0}}, {"dissociative ionisation": "e⁻ + MoO2ClI → MoOClI⁺ + O + 2 e⁻", "eV": {"ωB97M-V": 14.78, "PBE0-D3(BJ)": 14.7, "r²SCAN-D4": 15.01, "B2GP-PLYP-D3(BJ)": 15.03, "CCSD(T)": 14.97}, "agreement": "They agree on its sign, and span 0.33 eV (2% of ωB97M-V's).", "of_which_eV": {"zero-point": -0.1, "spin–orbit": -0.03}, "dissociation_energy_of_MoO2ClI⁺_into_these_in_ωB97M-V_eV": 4.76}, {"dissociative ionisation": "e⁻ + MoO2ClI → MoOClI + O⁺ + 2 e⁻", "eV": {"ωB97M-V": 19.49, "PBE0-D3(BJ)": 19.65, "r²SCAN-D4": 20.05, "B2GP-PLYP-D3(BJ)": 20.06, "CCSD(T)": 19.65}, "agreement": "They agree on its sign, and span 0.57 eV (3% of ωB97M-V's).", "of_which_eV": {"zero-point": -0.11, "spin–orbit": 0.0}, "dissociation_energy_of_MoO2ClI⁺_into_these_in_ωB97M-V_eV": 9.47}, {"dissociative attachment": "e⁻ + MoO2ClI → MoOClI⁻ + O", "eV": {"ωB97M-V": 3.35, "PBE0-D3(BJ)": 3.74, "r²SCAN-D4": 4.36, "B2GP-PLYP-D3(BJ)": 4.25, "CCSD(T)": 3.89}, "agreement": "They agree on its sign, and span 1.01 eV (30% of ωB97M-V's).", "of_which_eV": {"zero-point": -0.12, "spin–orbit": 0.0}, "dissociation_energy_of_MoO2ClI⁻_into_these_in_ωB97M-V_eV": 6.3}, {"dissociative attachment": "e⁻ + MoO2ClI → MoOClI + O⁻", "eV": {"ωB97M-V": 4.23, "PBE0-D3(BJ)": 4.46, "r²SCAN-D4": 4.87, "B2GP-PLYP-D3(BJ)": 5.03, "CCSD(T)": 4.75}, "agreement": "They agree on its sign, and span 0.80 eV (19% of ωB97M-V's).", "of_which_eV": {"zero-point": -0.11, "spin–orbit": 0.0}, "dissociation_energy_of_MoO2ClI⁻_into_these_in_ωB97M-V_eV": 7.18}, {"ion pair": "e⁻ + MoO2ClI → MoOClI⁺ + O⁻ + e⁻", "eV": {"ωB97M-V": 13.31, "PBE0-D3(BJ)": 13.33, "r²SCAN-D4": 13.52, "B2GP-PLYP-D3(BJ)": 13.65, "CCSD(T)": 13.58}, "agreement": "They agree on its sign, and span 0.34 eV (3% of ωB97M-V's).", "of_which_eV": {"zero-point": -0.1, "spin–orbit": -0.03}}]}, {"parts": [{"species": "MoO2I", "name": "iododioxomolybdenum", "spins": {"MoO2I": "doublet", "MoO2I⁺": "singlet", "MoO2I⁻": "triplet"}, "in_ωB97M-V_eV": {"adiabatic ionisation energy": 9.12, "adiabatic electron affinity": 2.81}}, {"species": "Cl", "name": "chlorine atom", "spins": {"Cl": "doublet", "Cl⁺": "triplet", "Cl⁻": "singlet"}, "in_ωB97M-V_eV": {"adiabatic ionisation energy": 12.99, "adiabatic electron affinity": 3.59}}], "thresholds": [{"bond dissociation energy at 0 K": "MoO2ClI → MoO2I + Cl", "eV": {"ωB97M-V": 4.11, "PBE0-D3(BJ)": 4.22, "r²SCAN-D4": 4.39, "B2GP-PLYP-D3(BJ)": 4.39, "CCSD(T)": 4.2}, "agreement": "They agree on its sign, and span 0.28 eV (7% of ωB97M-V's).", "of_which_eV": {"zero-point": -0.06, "spin–orbit": -0.04}}, {"dissociative ionisation": "e⁻ + MoO2ClI → MoO2I⁺ + Cl + 2 e⁻", "eV": {"ωB97M-V": 13.23, "PBE0-D3(BJ)": 13.2, "r²SCAN-D4": 13.24, "B2GP-PLYP-D3(BJ)": 13.05, "CCSD(T)": 13.11}, "agreement": "They agree on its sign, and span 0.19 eV (1% of ωB97M-V's).", "of_which_eV": {"zero-point": -0.04, "spin–orbit": -0.06}, "dissociation_energy_of_MoO2ClI⁺_into_these_in_ωB97M-V_eV": 3.21}, {"dissociative ionisation": "e⁻ + MoO2ClI → MoO2I + Cl⁺ + 2 e⁻", "eV": {"ωB97M-V": 17.1, "PBE0-D3(BJ)": 17.2, "r²SCAN-D4": 17.41, "B2GP-PLYP-D3(BJ)": 17.28, "CCSD(T)": 17.11}, "agreement": "They agree on its sign, and span 0.31 eV (2% of ωB97M-V's).", "of_which_eV": {"zero-point": -0.06, "spin–orbit": -0.01}, "dissociation_energy_of_MoO2ClI⁺_into_these_in_ωB97M-V_eV": 7.08}, {"dissociative attachment": "e⁻ + MoO2ClI → MoO2I⁻ + Cl", "eV": {"ωB97M-V": 1.3, "PBE0-D3(BJ)": 1.54, "r²SCAN-D4": 1.86, "B2GP-PLYP-D3(BJ)": 1.94, "CCSD(T)": 1.6}, "agreement": "They agree on its sign, and span 0.64 eV (49% of ωB97M-V's).", "of_which_eV": {"zero-point": -0.08, "spin–orbit": -0.03}, "dissociation_energy_of_MoO2ClI⁻_into_these_in_ωB97M-V_eV": 4.25}, {"dissociative attachment": "e⁻ + MoO2ClI → MoO2I + Cl⁻", "eV": {"ωB97M-V": 0.53, "PBE0-D3(BJ)": 0.7, "r²SCAN-D4": 0.82, "B2GP-PLYP-D3(BJ)": 0.88, "CCSD(T)": 0.68}, "agreement": "They agree on its sign, and span 0.35 eV (66% of ωB97M-V's).", "of_which_eV": {"zero-point": -0.06, "spin–orbit": 0.0}, "dissociation_energy_of_MoO2ClI⁻_into_these_in_ωB97M-V_eV": 3.47}, {"ion pair": "e⁻ + MoO2ClI → MoO2I⁺ + Cl⁻ + e⁻", "eV": {"ωB97M-V": 9.65, "PBE0-D3(BJ)": 9.68, "r²SCAN-D4": 9.67, "B2GP-PLYP-D3(BJ)": 9.54, "CCSD(T)": 9.59}, "agreement": "They agree on its sign, and span 0.14 eV (1% of ωB97M-V's).", "of_which_eV": {"zero-point": -0.04, "spin–orbit": -0.02}}]}, {"parts": [{"species": "MoO2Cl", "name": "chlorodioxomolybdenum", "spins": {"MoO2Cl": "doublet", "MoO2Cl⁺": "singlet", "MoO2Cl⁻": "triplet"}, "in_ωB97M-V_eV": {"adiabatic ionisation energy": 9.43, "adiabatic electron affinity": 2.57}}, {"species": "I", "name": "iodine atom", "spins": {"I": "doublet", "I⁺": "triplet", "I⁻": "singlet"}, "in_ωB97M-V_eV": {"adiabatic ionisation energy": 10.32, "adiabatic electron affinity": 2.92}}], "thresholds": [{"bond dissociation energy at 0 K": "MoO2ClI → MoO2Cl + I", "eV": {"ωB97M-V": 2.64, "PBE0-D3(BJ)": 2.9, "r²SCAN-D4": 3.02, "B2GP-PLYP-D3(BJ)": 3.15, "CCSD(T)": 2.85}, "agreement": "They agree on its sign, and span 0.51 eV (19% of ωB97M-V's).", "of_which_eV": {"zero-point": -0.05, "spin–orbit": -0.28}}, {"dissociative ionisation": "e⁻ + MoO2ClI → MoO2Cl⁺ + I + 2 e⁻", "eV": {"ωB97M-V": 12.07, "PBE0-D3(BJ)": 12.25, "r²SCAN-D4": 12.25, "B2GP-PLYP-D3(BJ)": 12.22, "CCSD(T)": 12.14}, "agreement": "They agree on its sign, and span 0.18 eV (1% of ωB97M-V's).", "of_which_eV": {"zero-point": -0.02, "spin–orbit": -0.28}, "dissociation_energy_of_MoO2ClI⁺_into_these_in_ωB97M-V_eV": 2.05}, {"dissociative ionisation": "e⁻ + MoO2ClI → MoO2Cl + I⁺ + 2 e⁻", "eV": {"ωB97M-V": 12.96, "PBE0-D3(BJ)": 13.26, "r²SCAN-D4": 13.41, "B2GP-PLYP-D3(BJ)": 13.42, "CCSD(T)": 13.1}, "agreement": "They agree on its sign, and span 0.46 eV (4% of ωB97M-V's).", "of_which_eV": {"zero-point": -0.05, "spin–orbit": -0.49}, "dissociation_energy_of_MoO2ClI⁺_into_these_in_ωB97M-V_eV": 2.95}, {"dissociative attachment": "e⁻ + MoO2ClI → MoO2Cl⁻ + I", "eV": {"ωB97M-V": 0.07, "PBE0-D3(BJ)": 0.43, "r²SCAN-D4": 0.7, "B2GP-PLYP-D3(BJ)": 0.87, "CCSD(T)": 0.44}, "agreement": "They agree on its sign, and span 0.80 eV (1143% of ωB97M-V's).", "of_which_eV": {"zero-point": -0.07, "spin–orbit": -0.28}, "dissociation_energy_of_MoO2ClI⁻_into_these_in_ωB97M-V_eV": 3.02}, {"dissociative attachment": "e⁻ + MoO2ClI → MoO2Cl + I⁻", "eV": {"ωB97M-V": -0.28, "PBE0-D3(BJ)": -0.07, "r²SCAN-D4": 0.02, "B2GP-PLYP-D3(BJ)": 0.24, "CCSD(T)": -0.09}, "agreement": "They disagree on its sign, and span 0.52 eV (186% of ωB97M-V's).", "of_which_eV": {"zero-point": -0.05, "spin–orbit": 0.03}, "dissociation_energy_of_MoO2ClI⁻_into_these_in_ωB97M-V_eV": 2.66}, {"ion pair": "e⁻ + MoO2ClI → MoO2Cl⁺ + I⁻ + e⁻", "eV": {"ωB97M-V": 9.15, "PBE0-D3(BJ)": 9.28, "r²SCAN-D4": 9.24, "B2GP-PLYP-D3(BJ)": 9.3, "CCSD(T)": 9.2}, "agreement": "They agree on its sign, and span 0.15 eV (2% of ωB97M-V's).", "of_which_eV": {"zero-point": -0.02, "spin–orbit": 0.03}}]}], "notes": ["In ωB97M-V the lowest dissociative ionisation here is e⁻ + MoO2ClI → MoO2Cl⁺ + I + 2 e⁻, at 12.07 eV. It's the lowest in the other methods too.", "In ωB97M-V the lowest dissociative attachment here is e⁻ + MoO2ClI → MoO2Cl + I⁻, at -0.28 eV. It's the lowest in the other methods too."]}, "structures": [{"species": "MoO2ClI", "spin": "singlet", "starts_relaxed": {"by the learned potential": 16, "by DFT": 5}, "in_ωB97X-D3(BJ)": {"parts": [{"part": "Mo", "count": 1, "Hirshfeld_charge_e": 0.82}, {"part": "O", "count": 2, "distances_Å": {"Mo–O": 1.657}, "Hirshfeld_charge_e": -0.3}, {"part": "Cl", "count": 1, "distances_Å": {"Mo–Cl": 2.243}, "Hirshfeld_charge_e": -0.15}, {"part": "I", "count": 1, "distances_Å": {"Mo–I": 2.571}, "Hirshfeld_charge_e": -0.07}], "angles_degrees": {"Cl–Mo–I": [111], "Cl–Mo–O": [110], "I–Mo–O": [109], "O–Mo–O": [107]}, "zero_point_energy_eV": 0.246, "harmonic_wavenumbers_cm⁻¹": "93 160 204 207 287 384 462 1068 1108", "atoms_Å": "Mo 0.000 0.000 0.000; O -0.260 -1.151 -1.163; O -1.472 0.673 0.353; Cl 0.888 -0.935 1.835; I 1.534 1.826 -0.961"}}, {"species": "MoO2ClI⁺", "spin": "doublet", "⟨S²⟩_in_ωB97M-V": 0.75, "starts_relaxed": {"by the learned potential": 24, "by DFT": 10}, "in_ωB97X-D3(BJ)": {"parts": [{"part": "Mo", "count": 1, "Hirshfeld_charge_e": 0.92, "Hirshfeld_spin": -0.01}, {"part": "O", "count": 2, "distances_Å": {"Mo–O": 1.649}, "Hirshfeld_charge_e": -0.22, "Hirshfeld_spin": 0.04}, {"part": "Cl", "count": 1, "distances_Å": {"Mo–Cl": 2.203}, "Hirshfeld_charge_e": -0.03, "Hirshfeld_spin": 0.0}, {"part": "I", "count": 1, "distances_Å": {"Mo–I": 2.729}, "Hirshfeld_charge_e": 0.55, "Hirshfeld_spin": 0.95}], "angles_degrees": {"Cl–Mo–I": [116], "Cl–Mo–O": [113], "I–Mo–O": [101, 105], "O–Mo–O": [107]}, "zero_point_energy_eV": 0.234, "harmonic_wavenumbers_cm⁻¹": "38 69 151 194 254 372 504 1070 1126", "atoms_Å": "Mo 0.000 0.000 0.000; O -0.335 -1.025 -1.247; O -1.398 0.778 0.384; Cl 0.926 -1.007 1.726; I 1.547 1.875 -1.240"}}, {"species": "MoO2ClI⁻", "spin": "doublet", "⟨S²⟩_in_ωB97M-V": 0.75, "starts_relaxed": {"by the learned potential": 24, "by DFT": 10}, "in_ωB97X-D3(BJ)": {"parts": [{"part": "Mo", "count": 1, "Hirshfeld_charge_e": 0.6, "Hirshfeld_spin": 0.78}, {"part": "O", "count": 2, "distances_Å": {"Mo–O": 1.697}, "Hirshfeld_charge_e": -0.45, "Hirshfeld_spin": 0.03}, {"part": "Cl", "count": 1, "distances_Å": {"Mo–Cl": 2.348}, "Hirshfeld_charge_e": -0.36, "Hirshfeld_spin": 0.08}, {"part": "I", "count": 1, "distances_Å": {"Mo–I": 2.677}, "Hirshfeld_charge_e": -0.35, "Hirshfeld_spin": 0.07}], "angles_degrees": {"Cl–Mo–I": [96], "Cl–Mo–O": [111], "I–Mo–O": [110], "O–Mo–O": [117]}, "zero_point_energy_eV": 0.217, "harmonic_wavenumbers_cm⁻¹": "88 133 157 167 232 328 394 966 1028", "atoms_Å": "Mo 0.000 0.000 0.000; O 0.006 -1.213 -1.187; O -1.510 0.644 0.432; Cl 1.187 -0.693 1.903; I 1.674 1.970 -0.696"}}], "notes_on_the_results": {"doubts": ["ωB97M-V is 0.53 eV from CCSD(T) for e⁻ + MoO2ClI → MoOClI⁻ + O (and over 0.35 eV for the anion's vertical detachment energy and 3 more thresholds), so the main value is unsure.", "CCSD(T) is unsure, since its triples move it by 0.91 eV for e⁻ + MoO2ClI → MoOClI + O⁺ + 2 e⁻ (and over 0.6 eV for 3 more thresholds).", "The spin–orbit shift, which is only rough for a transition metal's ions, is 0.49 eV for e⁻ + MoO2ClI → MoO2Cl + I⁺ + 2 e⁻ (and over 0.3 eV for the adiabatic ionisation energy).", "The singlet of MoO2Cl⁻ lies too close to its triplet to be sure of its spin."]}, "run_times": ["search over shapes, conformers and spins, with the learned potential OrbMol-v2, 2 runs (4 to 5 atoms): 16 to 22 s each on 4 vCPUs (AMD EPYC, Intel Xeon).", "ωB97X-D3(BJ) relaxations of a neutral species, with its vibrations, and its single points in four functionals and with spin–orbit coupling, and its ions at that structure, its Hartree–Fock orbitals and its dipole in small fields, in PySCF (5 atoms): 949 s on 8 vCPUs (AMD EPYC).", "CCSD(T) in a quadruple-zeta basis, in PySCF, 24 runs (4 to 5 atoms): 62 to 3,020 s each on 16 vCPUs (AMD EPYC, Intel Xeon).", "search over the ions' shapes, conformers and spins, with the learned potential OrbMol-v2, 4 runs (4 to 5 atoms): 22 to 30 s each on 4 vCPUs (AMD EPYC, Intel Xeon).", "ωB97X-D3(BJ) relaxations of a cation, with its vibrations, and its single points in four functionals and with spin–orbit coupling, in PySCF (5 atoms): 796 s on 8 vCPUs (AMD EPYC).", "ωB97X-D3(BJ) relaxations of an anion, with its vibrations, and its single points in four functionals and with spin–orbit coupling, in PySCF (5 atoms): 747 s on 8 vCPUs (Intel Xeon).", "ωB97X-D3(BJ) relaxations of a neutral species, with its vibrations, and its single points in four functionals and with spin–orbit coupling, and its ions at that structure, its Hartree–Fock orbitals and its dipole in small fields, in PySCF, 6 runs (1 to 4 atoms): 20 to 1,461 s each on 4 vCPUs (AMD EPYC).", "ωB97X-D3(BJ) relaxations of a cation, with its vibrations, and its single points in four functionals and with spin–orbit coupling, in PySCF, 6 runs (1 to 4 atoms): 7 to 761 s each on 4 vCPUs (AMD EPYC, Intel Xeon).", "ωB97X-D3(BJ) relaxations of an anion, with its vibrations, and its single points in four functionals and with spin–orbit coupling, in PySCF, 6 runs (1 to 4 atoms): 10 to 1,678 s each on 4 vCPUs (AMD EPYC, Intel Xeon).", "CCSD(T) in a quadruple-zeta basis, in PySCF, 9 runs (1 atoms): 5 to 45 s each on 4 vCPUs (AMD EPYC)."]}